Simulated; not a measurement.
{"formula": "HoN", "space_group": "Fm-3m", "property": "orbital make-up of the electronic states", "method": {"name": "r²SCAN, with Löwdin's projections of the states", "program": "our DFT code", "known_error": "In our tests on 61 crystals, our DFT code and VASP agreed within 0.05 eV on a centre and 1 point on a share nine times in ten, but another choice of orbitals often changes a share by 10 to 60% of itself, and typically moves a centre by 0.1 eV, or by 0.3 for an early metal's d and 0.7 for a metal's p."}, "notes": ["Our DFT code projects the states on free atoms' orbitals, made orthogonal by Löwdin's method, and our own script averages over energy, so counts and shares are approximate.", "A shell's centre is the mean energy of the middle 80% of its filled states, over all its element's atoms, and its marks are the means around their 10% and 90% points. Its count includes its share of the bonds, so a formally empty shell has one too.", "What a shell has below the lowest energy that is counted, as in the 2s bands of N, O and F, is left out, so its count can be short.", "Energies are from the valence-band top, and states are counted down to −12 eV. A shell may have gaps between its marks, so its centre is a mean and needn't be a level. Weight in a distant band can pull a mark far out, and the centre too.", "The shares of the highest filled and the lowest empty state are means over any states that are degenerate with them. Those within 0.3 eV can differ, since a flatter band nearby can outweigh that state.", "The rest of the states lies in shells that aren't named, such as most elements' outer s, or in no orbital, as between the atoms. Most metals' empty p shells aren't projected on, so their neighbours' counts and shares take in part of that weight.", "The d shell of Ho is wide enough to take in part of the neighbours' states, so its weight in the filled states can be too high.", "The remaining notes are on the crystal's structure and ground state.", "Ho is calculated as trivalent, with its 4f electrons held in the core, so their moment and levels are left out. Its PAW file is pslibrary's, regenerated with an added f projector that was set by agreement with VASP."], "caution": "The crystal's structure or ground state is in some doubt; see the notes after the results.", "values": {"filled_shells": {"Ho 5d": {"electrons_per_atom": 1.4, "centre_eV": -2.11, "lower_mark_eV": -3.5, "upper_mark_eV": -1.1}, "N 2p": {"electrons_per_atom": 4.1, "centre_eV": -1.91, "lower_mark_eV": -3.3, "upper_mark_eV": -0.9}}, "shares_within_0.3_eV_of_the_valence_band_top_percent": {"N 2p": 92, "Ho 5d": 6, "the rest": 3}, "shares_within_0.3_eV_of_the_conduction_band_bottom_percent": {"Ho 5d": 91, "N 2p": 9, "the rest": 1}, "shares_of_the_highest_filled_state_percent": {"N 2p": 97, "the rest": 3}, "shares_of_the_lowest_empty_state_percent": {"Ho 5d": 100}}, "structure": {"cell": {"a": 4.852}, "sites": [["Ho", "4a", 0, 0, 0], ["N", "4b", 0.5, 0.5, 0.5]], "relaxed_in": "r²SCAN", "starting_structure": "a measured one from the Crystallography Open Database"}, "ground_state": {"method": "r²SCAN", "program": "our DFT code", "energy_above_hull_meV_per_atom": 0, "magnetic_order_without_4f_moments": "none"}, "notes_on_the_results": {"notes": ["The remaining notes are on the crystal's structure and ground state.", "In r²SCAN, a gap as narrow as this crystal's is often half the real one, or less."]}, "run_times": {"this_property": ["Our DFT code, r²SCAN single point with density of states (2 atoms, 10×10×10 k-mesh, 20×20×20 k-mesh for the density of states): 2 s on 4 vCPUs (AMD EPYC)."]}}